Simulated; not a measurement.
{"formula": "FePt3", "space_group": "Pm-3m", "property": "relaxed structure and ground state", "method": {"name": "PBE", "program": "dft", "in_general": "The crystal is relaxed with density functional theory in a plane-wave PAW code, using PBE, a GGA functional, with spin. DFT starts from a learned potential's guess (PET-MAD or PET-OMat) where that lies near the starting structure, and from the starting structure too where the guess goes far. A few collinear magnetic orders are tried wherever a moment survives, and the relaxation keeps the starting symmetry unless such an order lowers it. All this is at 0 K, for perfectly ordered crystals, without zero-point energy, spin–orbit coupling, a Hubbard U or long-range dispersion forces."}, "structure": {"cell": {"a": 3.905}, "sites": [["Fe", "1a", 0, 0, 0], ["Pt", "3c", 0, 0.5, 0.5]], "relaxed_in": "PBE", "starting_structure": "a measured one from the Crystallography Open Database", "before_relaxation": {"space_group": "Pm-3m", "cell": {"a": 3.864}, "sites": [["Fe", "1a", 0, 0, 0], ["Pt", "3c", 0, 0.5, 0.5]]}}, "values": {"volume_Å3_per_atom": 14.89, "density_g_per_cm3": 17.87, "formation_energy_eV_per_atom": -0.216, "band_gap_eV": 0.0, "magnetic_order": "antiferromagnetic", "net_spin_moment_μB_per_formula_unit": 0.0, "largest_atomic_spin_moment_μB": 3.32}, "measured": ["Measured at an unlisted temperature: a = 3.864 Å (The Canadian Mineralogist 13, 117, 1975; COD 9013737). The relaxed volume is 3.2% larger."], "notes_on_the_results": {"notes": ["Relaxed FePt₃: space group Pm-3m, 4 atoms in the primitive cell, 14.89 Å³ per atom, 17.87 g/cm³", "Neighbours: Fe has 12 Pt at 2.76 Å [cuboctahedron]. Pt has 4 Fe at 2.76 Å and 8 Pt at 2.76 Å [cuboctahedron]. The shortest Fe–Fe distance is 3.91 Å.", "Formation energy: −0.216 eV per atom, from ferromagnetic bcc Fe (space group Im-3m) and fcc Pt (space group Fm-3m).", "Magnetism: antiferromagnetic, with no net moment. Spins are opposed in 2/3 of the Fe–Fe pairs at 3.91 Å and in 2/3 at 5.52 Å. The spins form alternating (110) layers, 2.8 Å apart. The moments within atomic spheres, whose radii are about 0.4 of each atom's shortest bond and so grow with it, are Fe ±3.32 μB.", "This is the lowest state found from six collinear starts. On the structure relaxed from parallel spins, rougher runs with fewer k-points give the states these energies in meV per Fe, by the share of Fe–Fe pairs that are opposed: this order (2/3 at 3.91 Å), −70; 1/3 at 3.91 Å, −58; all at 3.91 Å, −4.3; parallel, 0. With each relaxed and with the full k-points, this state lies 76 meV per Fe below parallel spins. The list leaves out the state without moments, which lies at +1152.", "This order strains the crystal by up to 0.3%, which is averaged out in the structure above.", "Band gap (PBE): none, so it is a metal. The density of states at the Fermi level, averaged over about 0.1 eV, is 0.90 per eV per atom."]}, "run_times": {"this_calculation": ["PBE single point, 10 runs: from 4 s (4 atoms, 256 k-points, spin-polarised) to 17 s (8 atoms, 432 k-points, spin-polarised, light settings) on 4 vCPUs, summing to 72 s.", "PBE relaxation, 3 runs (spin-polarised): from 5 s (4 atoms, 686 k-points, 5 steps) to 15 s (4 atoms, 3,456 k-points, 5 steps) on 4 vCPUs (AMD EPYC), summing to 30 s.", "PBE single point (4 atoms, 9×9×9 k-mesh, spin-polarised, light settings): 3 s on 4 vCPUs (AMD EPYC).", "PBE single point with band energies (8 atoms, 784 k-points, bands at 194 k-points, spin-polarised): 15 s on 16 vCPUs (Intel Xeon).", "Together these used 11 vCPU-minutes."]}}